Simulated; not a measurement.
{"formula": "Ba2LaAl2As4", "space_group": "C2/m", "property": "electric field gradients and quadrupole couplings", "method": {"name": "r²SCAN+rVV10", "program": "dft", "known_error": "In our tests on 74 crystals, 83 quadrupole couplings of various elements lay typically 10% from the measured ones, and within 25% four times in five, though small ones can be far off."}, "notes": ["The gradients are for atoms at rest. Vzz is the tensor's principal value of largest size. A coupling is the size of eQVzz/h, for the isotope's tabulated quadrupole moment Q (Stone, IAEA, INDC(NDS)-0833, 2021). A site's number counts its element's sites in the structure's order."], "caution": "Some of these results are doubtful; see the notes after them.", "values": {"sites": {"Ba": {"Vzz_1e21_V_per_m2": 1.7, "asymmetry": 0.86, "isotope": "137Ba", "quadrupole_coupling_size_MHz": 9.72, "highest_NQR_line_MHz": 5.43}, "La": {"Vzz_1e21_V_per_m2": 12.4, "asymmetry": 0.14, "isotope": "139La", "quadrupole_coupling_size_MHz": 61.8, "highest_NQR_line_MHz": 13.2}, "Al": {"Vzz_1e21_V_per_m2": -1.61, "asymmetry": 0.13, "isotope": "27Al", "quadrupole_coupling_size_MHz": 5.71, "highest_NQR_line_MHz": 1.71}, "As1": {"Vzz_1e21_V_per_m2": -8.98, "asymmetry": 0.71, "Vzz_axis": "at 68° to its shortest bond (to Al)", "isotope": "75As", "quadrupole_coupling_size_MHz": 67.5, "highest_NQR_line_MHz": 36.5}, "As2": {"Vzz_1e21_V_per_m2": 13.1, "asymmetry": 0.01, "Vzz_axis": "towards a neighbouring Al", "isotope": "75As", "quadrupole_coupling_size_MHz": 98.3, "highest_NQR_line_MHz": 49.2}}}, "structure": {"cell": {"a": 15.864, "b": 4.295, "c": 7.75, "beta": 110.21}, "sites": [["Ba", "4i", 0.1285, 0, 0.552], ["La", "2a", 0, 0, 0], ["Al", "4i", 0.324, 0, 0.0145], ["As", "4i", 0.2105, 0, 0.1798], ["As", "4i", 0.4727, 0, 0.2532]], "relaxed_in": "r²SCAN+rVV10", "starting_structure": "a calculated one from the Alexandria database"}, "ground_state": {"method": "r²SCAN+rVV10", "program": "dft", "energy_above_hull_meV_per_atom": 81, "magnetic_order": "none"}, "notes_on_the_results": {"notes": ["By Löwdin's projections, As1's p orbital along the axis of Vzz holds 1.37 electrons, and the two across it 1.26 each on average; As2's p orbital along the axis of Vzz holds 1.18 electrons, and the two across it 1.37 each on average. These counts move charge from anions to cations, so they compare only between sites with like neighbours, and to about 0.03 electron. In our tests an imbalance of under 0.2 electron followed the gradient poorly.", "At Ba, La and Al, a coarser mesh of k-points may change the gradient by up to a quarter, or by 0.04 × 10²¹ V/m² where it is small.", "Where the asymmetry is near 1, Vzz's sign and axis say little."]}, "run_times": {"this_property": ["r²SCAN+rVV10 single point with electric field gradients, 2 runs (9 atoms): 25 s (972 k-points) and 56 s (1,760 k-points) on 16 vCPUs.", "r²SCAN+rVV10 single point (9 atoms, 432 k-points): 17 s on 16 vCPUs (AMD EPYC).", "Together these used 26 vCPU-minutes."]}}